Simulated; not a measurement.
{"formula": "ScFe2Ga2C", "space_group": "P4/mmm", "property": "plasma frequency and Fermi velocity", "method": {"name": "r²SCAN", "program": "The DFT code and BoltzTraP2 26.3.1", "known_error": "In our tests on 28 metals, its plasma frequencies missed the measured ones by 13% in the median and were mostly too high, most of all in the magnets Fe and FeSn, at 1.7 and 2.6 times the measured."}, "notes": ["BoltzTraP2 interpolated the bands from 520 irreducible k-points. The sums over the Fermi surface are at 300 K, without spin–orbit coupling, averaged over magnetic domains. The plasma frequency is Drude's, unscreened. All electrons are taken to have one mean free path λ, which isn't calculated. Correlations that make electrons heavier are left out.", "These are the figures of the magnetic order that is given, and can change much with that order.", "The remaining notes are on the crystal's structure and ground state.", "r²SCAN puts the magnetic metals Cr, Fe and Co too low in energy beside many of their compounds, so one that has been made can seem unstable, most of all where that element is among its competing phases.", "r²SCAN can give a metal moments that are too large, or that the real one lacks, and can choose the wrong order."], "caution": "The crystal's structure or ground state is in some doubt; see the notes after the results.", "values": {"plasma_frequency_eV": 3.07, "rms_fermi_velocity_1e5_m_per_s": 2.79, "resistivity_times_mean_free_path_1e-16_ohm_m2": 16.9, "lowest_plasma_frequency_eV": 2.89, "highest_plasma_frequency_eV": 3.15, "resistivity_times_mean_free_path_along_best_axis_1e-16_ohm_m2": 15.8, "resistivity_times_mean_free_path_along_worst_axis_1e-16_ohm_m2": 19.6}, "structure": {"cell": {"a": 3.85, "c": 5.395}, "sites": [["Sc", "1a", 0, 0, 0], ["Fe", "2e", 0, 0.5, 0.5], ["Ga", "2h", 0.5, 0.5, 0.2169], ["C", "1b", 0, 0, 0.5]], "relaxed_in": "r²SCAN", "starting_structure": "a calculated one from the Alexandria database"}, "ground_state": {"method": "r²SCAN", "program": "dft", "energy_above_hull_meV_per_atom": 140, "magnetic_order": "antiferromagnetic"}, "notes_on_the_results": {"notes": ["The plasma frequency is 3.15 eV in the ab plane and 2.89 along c, with a root mean square of 3.07. On their own k-mesh, these sums have 0.62 states per eV and atom at the Fermi level.", "The resistivity times λ is 15.8 × 10⁻¹⁶ Ω m² in the ab plane and 19.6 along c, with a harmonic mean of 16.9.", "The remaining notes are on the crystal's structure and ground state.", "In its magnetic order, a distortion strains the crystal by up to 1.1%, which is averaged out in the structure that is given."]}, "run_times": {"this_property": ["r²SCAN single point with band energies, 5 runs (12 atoms, 800 k-points, spin-polarised): from 16 s (bands at 77 k-points) to 56 s (bands at 520 k-points) on 16 vCPUs, summing to 3.2 min.", "BoltzTraP2, band interpolation and Boltzmann transport, 3 runs (12 atoms): from 4 s (10 bands, 77 irreducible k-points) to 6 s (12 bands, 520 irreducible k-points) on 4 vCPUs (AMD EPYC), summing to 14 s.", "Together these used 52 vCPU-minutes."]}}